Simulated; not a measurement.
{"what": "Modifying a surface, as before an etch: added HF, on bare GaN(10-10)", "coverage": "9 HF molecules in the cell, which is 9.1 per nm², or 3/2 for each (1×1) cell of the unreconstructed face", "series": "The coverage changes, through 1, 2, 3, 4, 6 and 9 in the cell.", "method": "Plane-wave PAW DFT in our DFT code, with a smooth cutoff centred on 570 eV, a Γ-centred 2×2 mesh, a dipole correction, and Gaussian smearing of 0.02 eV, extrapolated to zero. Slabs and gases were relaxed in r²SCAN+rVV10. RPBE, rev-vdW-DF2 and HSE06 are single points on the r²SCAN+rVV10 structures and lattice, and of those only rev-vdW-DF2 has dispersion. The cell keeps the untreated lattice, so a modified layer can be strained. Energies have no zero-point, thermal or spin–orbit terms, and none is a barrier. Each slab's energy had a search for lower electronic states, spin-polarised ones included (a lighter one in HSE06). Each gas is the lowest of a few shapes, in each functional's own lowest spin, which needn't be the measured ground state.", "starting_surface": "Ga₄₈N₄₈, over 98.6 Å². The slab was cut from the bulk crystal, with 4 bilayers and a bare, relaxed back. The lowest 2 are held.", "search": "Basin hopping with short anneals, on the learned potentials PET-MAD-XS and PET-MAD-S (1.6), which have no spin, tried 23,224 structures, with the added atoms on the surface, in its bonds and beneath it. From the lowest, 200 more were tried on another learned potential. The lowest structures on like materials and with other added elements were also tried here, first on a learned potential. The surface's own atoms could move, but none was added or lost. A structure didn't count if a molecule had come off (but for a hydride that hydrogen bonds hold), if two like added atoms had bonded, if one lay among the held atoms, or if it stood over 6 Å above the starting top. DFT calculated 20 of them and relaxed 13, with PET-MAD-S choosing the optimiser's steps. The lowest in this cell needn't be the real surface's form, nor one that it can reach.", "known_errors": "This surface's values haven't been checked against measurements. On elemental metals, r²SCAN+rVV10 overbound 14 measured adatoms by a mean 12% of their bonds (0.41 eV), and RPBE erred by 5%. Against nine measured enthalpies of reactions among main-group gases, the bare electronic energies were off by a mean 2% (0.16 eV) in r²SCAN+rVV10, 8% in RPBE, 5% in rev-vdW-DF2 and 2% in HSE06. Against four of tungsten's fluorides, which also lack spin–orbit coupling, r²SCAN+rVV10 overbound by a mean 7% (0.9 eV). Removal energies haven't been checked against measurements, and aren't etch rates. They can jump by several eV between coverages, with how well the hole heals. Of about 1,600 whose remaining atoms another calculation also reached, a fifth were over 10% lower with the rest in its lowest known form. RPBE's removal energies can be far below the others'. In one test each on Si, TiN and HfO₂, relaxing the slabs in RPBE at its own volume raised them by 1, 5 and 19% (up to 0.65 eV), which closed under a fifth of that difference. A second search, twice as hard and from another seed, ended over 0.05 eV a cell above or below the first in 3 of 78 plain overlayers, and in 33 of 76 rebuilt layers. Those 33 differed by a median 3% of the mean reaction energy (0.04 eV), and four by over 10%. On the same structures and one k-point, VASP differed from our DFT code by a mean 0.7% in both 173 reaction energies (0.01 eV) and 100 removal energies (0.03 eV). Lower structures can still have been missed. A rebuilt layer's shift of levels depends on the structure that its search ended in, which all the methods share. In 76 such layers a second search moved it by a mean 22% (0.24 eV) in r²SCAN+rVV10, and by up to 2 eV, with a change of sign. It moved 78 plain overlayers' shifts by a mean 4%, and seven of those by 0.05 to 0.5 eV.", "lowest_structure_in_r²SCAN+rVV10": "Back bonds broken in the cell: 3. Added atoms that lie beneath a neighbour, other than H on N, O or a halogen: 0. Still whole: 0 of the 9 HF. Formed, and still on the surface: 1 NH₄⁺.", "reaction_energies_eV (negative is downhill)": [{"reaction": "HF(g) → HF(surface, split or whole)", "mean_from_the_starting_surface": {"r²SCAN+rVV10": -2.18, "RPBE": -1.6, "rev-vdW-DF2": -1.94, "HSE06": -1.93}, "methods_on_its_sign": "they agree", "mean_from_6_to_9_in_the_cell": {"r²SCAN+rVV10": -0.85, "RPBE": -0.31, "rev-vdW-DF2": -0.67, "HSE06": -0.54}}], "taking_off_an_atom": {"about": "The energy to take one atom of the surface into the gas, alone or with ligands from within 5 Å. PET-MAD-S ranked up to 12 unlike atoms that have enough within that reach, mostly with only their own and the nearest others, and DFT relaxed what the easiest of those left behind. That had no further search, so each value is an upper bound on its reaction's energy in this cell. A lone atom was taken from a modified site. Bonds and moves are net changes, since a like atom can drop into the hole. Only these products were tried.", "from_this_surface": [{"leaves_as": "GaF₃(g)", "its_unpaired_electrons_in_r²SCAN+rVV10": 0, "energy_eV": {"r²SCAN+rVV10": 3.74, "RPBE": 1.64, "rev-vdW-DF2": 3.09, "HSE06": 2.77}, "methods_on_the_sign": "they agree", "bonds_cut": {"Ga–N": 2, "Ga–F": 1}, "its_ligands": "It had 3 of its 3 ligands already.", "atoms_tried": 10, "largest_move_of_the_rest_Å": 1.33}, {"leaves_as": "NH₃(g)", "its_unpaired_electrons_in_r²SCAN+rVV10": 0, "energy_eV": {"r²SCAN+rVV10": 1.97, "RPBE": 1.34, "rev-vdW-DF2": 1.82, "HSE06": 1.69}, "methods_on_the_sign": "they agree", "bonds_cut": {"N–H": 1}, "net_bonds_gained_by_the_rest": {"F–H": 1, "Ga–F": -1}, "its_ligands": "It had 3 of its 3 ligands already.", "atoms_tried": 10, "largest_move_of_the_rest_Å": 1.42}]}, "the_modified_layer": {"about": "All in r²SCAN+rVV10, as means over each group. For the surface's own atoms, two numbers are the values before and after the modification. Bonds are judged by distance. A back bond joins two of the starting surface's atoms, other than H and terminal groups, and counts as broken once it's 25% longer or another atom has gone into it. ICOHP (more negative for a stronger covalent bond, and not a bond energy) and the bond order ICOBI come from our DFT code's own, still provisional projection, and compare only between bonds of the same elements. Bader's charges are left out where their basins are in doubt. Löwdin's depend on the projection, and show only trends.", "added_atoms": [{"atoms": "7 F, bonded to 1 Ga", "height_over_those_Å": 1.45, "Bader_charge_e": -0.77, "Löwdin_charge_e": -0.51, "F–Ga": {"length_Å": 1.812, "range_Å": [1.77, 1.92], "ICOHP_eV": -6.32, "ICOBI": 0.56}}, {"atoms": "2 F, bonded to 2 Ga", "height_over_those_Å": 0.85, "Bader_charge_e": -0.79, "Löwdin_charge_e": -0.45, "F–Ga": {"length_Å": 1.985, "range_Å": [1.88, 2.2], "ICOHP_eV": -4.01, "ICOBI": 0.35}}, {"atoms": "9 H, bonded to 1 N", "height_over_those_Å": 0.51, "Bader_charge_e": 0.47, "Löwdin_charge_e": 0.36, "H–N": {"length_Å": 1.029, "ICOHP_eV": -8.69, "ICOBI": 0.8}}], "lowest_and_highest_added_atom_over_the_starting_top_Å": [-0.34, 4.05], "mean_distance_to_the_nearest_like_added_atom_Å": {"H": 2.43, "F": 2.76}, "the_surface's_atoms": [{"atoms": "6 Ga, bonded to 1 F of the added atoms", "rise_Å": 0.11, "Bader_charge_e": [1.6, 1.79], "change_of_Löwdin_charge_e": 0.12, "back_bonds_an_atom": {"before": 3.3, "kept": 3.0, "broken": 0.3}, "kept_back_bonds": {"to": "N", "length_Å": [1.895, 1.924], "ICOHP_eV": [-6.31, -5.8], "ICOBI": [0.779, 0.673]}}, {"atoms": "1 Ga, bonded to 2 F of the added atoms", "rise_Å": 0.41, "Bader_charge_e": [1.55, 1.85], "change_of_Löwdin_charge_e": 0.15, "back_bonds_an_atom": {"before": 3.0, "kept": 3.0}, "kept_back_bonds": {"to": "N", "length_Å": [1.867, 1.986], "ICOHP_eV": [-6.69, -5.11], "ICOBI": [0.85, 0.59]}}, {"atoms": "1 Ga, bonded to 3 F of the added atoms", "rise_Å": 0.69, "Bader_charge_e": [1.55, 1.99], "change_of_Löwdin_charge_e": 0.25, "back_bonds_an_atom": {"before": 3.0, "kept": 2.0, "broken": 1.0}, "kept_back_bonds": {"to": "N", "length_Å": [1.896, 2.05], "ICOHP_eV": [-6.12, -4.52], "ICOBI": [0.743, 0.53]}}, {"atoms": "5 N, bonded to 1 H of the added atoms", "rise_Å": -0.04, "Bader_charge_e": [-1.59, -1.51], "change_of_Löwdin_charge_e": 0.04, "back_bonds_an_atom": {"before": 3.0, "kept": 3.0}, "kept_back_bonds": {"to": "Ga", "length_Å": [1.858, 1.929], "ICOHP_eV": [-7.05, -5.72], "ICOBI": [0.867, 0.656]}}, {"atoms": "1 lifted N, bonded to 4 H of the added atoms", "rise_Å": 3.08, "Bader_charge_e": [-1.59, -1.14], "change_of_Löwdin_charge_e": 0.29, "back_bonds_an_atom": {"before": 3.0, "kept": 0.0, "broken": 3.0}}], "broken_back_bonds_in_the_cell": 3, "held_by_hydrogen_bonds_alone": {"NH₄⁺": 1}}, "levels_eV": {"about": "The edges are the highest filled and lowest empty levels on the mesh, from the vacuum over the top face. The whole slab's are often states of its untreated back, so the upper half's take only levels with a third or more of their weight above about the starting slab's middle, and can jump by 1 eV or more as a level crosses that share. They are a thin slab's, which may be surface states, and aren't the bulk's ionisation energy or electron affinity.", "edges": {"r²SCAN+rVV10": {"before": {"whole_slab": [-5.87, -3.91], "upper_half": [-5.87, -3.91]}, "after": {"whole_slab": [-6.32, -4.12], "upper_half": [-6.58, -2.99]}}, "HSE06": {"before": {"whole_slab": [-6.27, -3.46], "upper_half": [-6.27, -3.46]}, "after": {"whole_slab": [-6.93, -3.88], "upper_half": [-7.2, -2.72]}}}, "rise_of_the_vacuum_level_over_the_held_atoms'_potential": {"r²SCAN+rVV10": 0.4, "RPBE": 0.42, "rev-vdW-DF2": 0.31, "HSE06": 0.61}}, "other_structures": {"others_that_r²SCAN+rVV10_relaxed_to_within_0.01_to_0.2_eV_a_cell": 1, "some_with_other_sites_or_bonds (which needn't be the next lowest)": [{"r²SCAN+rVV10_energy_above_this_one_eV_a_cell": 0.69, "added_atoms": "6 F bonded to 1 Ga; 6 H bonded to 1 N; 3 F bonded to 1 H; 3 H bonded to 1 F. Broken bonds of the surface's own: 0."}]}, "structure": {"about": "Relaxed in r²SCAN+rVV10, in Cartesian Å, and without its 48 deepest atoms.", "cell": [[10.845, 0.0, 0.0], [-4.937, 9.095, 0.0], [0.0, 0.0, 29.0]], "added": ["H 3.32 1.85 15.18", "H 2.02 1.90 14.11", "H 3.34 2.81 13.78", "H 3.46 1.13 13.64", "F 1.17 7.74 12.81", "F 3.32 4.07 12.78", "F 0.69 2.44 12.77", "F 6.02 5.36 12.75", "F 8.94 0.87 12.74", "F -2.13 6.69 12.74", "F 3.88 0.10 12.54", "F 6.24 1.32 12.48", "H -0.93 5.09 12.07", "H 4.62 8.09 12.06", "H 7.06 3.59 12.04", "H 1.50 0.54 12.02", "H 1.90 6.51 11.98", "F 4.39 1.88 10.79"], "others": ["N 3.04 1.91 14.21", "Ga 0.58 8.94 11.57", "Ga 8.09 1.47 11.29", "Ga -2.24 7.61 11.22", "Ga 0.13 3.01 11.14", "Ga 5.78 6.07 11.14", "N -0.73 4.73 11.13", "N 4.81 7.74 11.12", "N 7.32 3.26 11.11", "N 1.65 0.17 11.08", "Ga 2.99 4.50 11.06", "N 2.08 6.16 11.02", "N -0.56 7.81 10.29", "N 7.08 0.16 10.28", "N 9.85 1.73 10.25", "Ga -2.45 4.62 10.25", "Ga 10.76 0.03 10.24", "Ga 0.33 6.10 10.24", "N -3.38 6.31 10.23", "Ga 3.09 7.59 10.22", "N 1.84 3.21 10.21", "N 4.68 4.76 10.19", "Ga 5.69 3.16 10.15", "Ga 2.63 1.50 10.13", "Ga 6.81 0.73 8.45", "Ga -0.88 8.33 8.45", "Ga 9.59 2.28 8.42", "N -2.17 4.01 8.41", "N 6.19 8.55 8.41", "Ga -3.70 6.84 8.40", "N 0.62 5.51 8.40", "N 5.90 2.47 8.39", "N 3.42 7.03 8.38", "N 3.09 0.94 8.38", "Ga 1.54 3.80 8.37", "Ga 4.35 5.33 8.36", "Ga 4.19 2.28 7.49", "Ga 1.71 6.84 7.49", "Ga -1.08 5.33 7.49", "N 8.50 0.97 7.49", "N -2.00 7.04 7.49", "Ga 4.50 8.36 7.48", "Ga 6.99 3.81 7.48", "N 0.78 8.55 7.48", "N 0.45 2.48 7.48", "N 3.25 3.99 7.48", "Ga 1.37 0.76 7.48", "N 6.06 5.52 7.47"]}, "run_times": ["r²SCAN+rVV10 relaxation of the starting surface in our DFT code, with other functionals' single points (96 atoms): 776 s on 16 vCPUs (AMD EPYC).", "r²SCAN+rVV10 relaxations of a gas in our DFT code, with other functionals' single points, 3 runs (2 to 4 atoms): 56 to 1,851 s each on 8 vCPUs (AMD EPYC, Intel Xeon).", "relaxations with the treatment undone, on the learned potential PET-MAD-S (1.6): 37 s on 16 vCPUs (AMD EPYC).", "HSE06 single points in our DFT code, from r²SCAN+rVV10's states, 2 runs (96 to 114 atoms): 29 to 83 s each on one H100.", "basin hopping on the learned potentials PET-MAD-XS and PET-MAD-S (1.6), 2 runs (114 atoms): 3,529 to 4,965 s each on 16 vCPUs (AMD EPYC).", "random changes to structures, with no calculation: 7 s on 4 vCPUs (Intel Xeon).", "relaxations with a learned potential, and not DFT, 4 runs (114 atoms): 1 to 10 s each on one shared H100.", "r²SCAN+rVV10 relaxations of a coverage's candidates in our DFT code, with other functionals' single points (114 atoms): 1,921 s on 16 vCPUs (AMD EPYC).", "r²SCAN+rVV10 relaxations of the surfaces that products leave behind, in our DFT code, with other functionals' single points (110 atoms): 1,120 s on 16 vCPUs (AMD EPYC)."]}